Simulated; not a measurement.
{"formula": "ScAu2Zn4", "space_group": "P4_2/mnm", "property": "optical response and colour of a metal", "method": {"name": "r²SCAN", "program": "dft", "known_error": "In our tests on 21 metals, its reflectance near 633 nm missed the measured one by 4 percentage points in the median, but by 19 to 28 in copper, TiN and AuAl₂, and in an earlier test by 38 in VN."}, "notes": ["The spectrum is that of independent particles, without local fields or spin–orbit coupling. The free electrons' damping isn't calculated, but taken as 0.1 eV. The transitions between bands are smeared by 0.1 eV, and their lifetimes, which would smooth peaks and dips, are left out.", "A reflectance is a flat surface's at normal incidence, and the colour is that of its mirror reflection in daylight. They and ε are means over polarisations. The film is free-standing and has that mean ε, and the sunlight is AM1.5G. The sphere is far smaller than the wavelength, and a value for a range is a mean over photon energy. The dip is the lowest clear local minimum from 390 to 750 nm, and its place is only rough.", "r²SCAN puts the filled d bands of Au too high, so any transitions from them begin too low, in a true metal by some tenths of an eV.", "The lowest plasmon is taken as the first energy at which ε₁ rises through zero with an ε₂ under 2, or under 5 if that zero is sharp. The strongest peak of energy loss can lie far higher. Over 8 eV ε₁ often grazes zero, so the plasmon can be many eV wide, and another zero could have counted. Its energy hasn't been tested against measurement."], "structure": {"cell": {"a": 7.405, "c": 4.282}, "sites": [["Sc", "2a", 0, 0, 0], ["Au", "4f", 0.3066, 0.3066, 0], ["Zn", "8i", 0.1372, 0.6099, 0]], "relaxed_in": "r²SCAN", "starting_structure": "a calculated one from the Alexandria database"}, "values": {"unscreened_plasma_energy_of_free_electrons_eV": 4.63, "least_unscreened_plasma_energy_over_polarisations_eV": 4.3, "polarisation_of_plasmon_and_onset": "along c", "lowest_plasmon_eV": 12.12, "interband_onset_eV": null, "reflectance_percent": {"450 nm": 60, "550 nm": 58, "633 nm": 60, "650 nm": 61}, "permittivity_at_633_nm": {"ε1": -5.8, "ε2": 20}, "dip_in_reflectance": {"wavelength_nm": 490, "reflectance_percent": 57}, "interband_ε2": {"0.5 eV": 96, "0.75 eV": 54, "1 eV": 42, "1.25 eV": 29, "1.5 eV": 25, "2 eV": 19, "3 eV": 16, "5 eV": 5.2}, "plasmonic_quality_−ε1/ε2_at_633_nm": 0.29, "colour_CIELAB": {"L*": 81, "a*": 1, "b*": -1, "C*": 2}, "sunlight_absorbed_by_an_opaque_piece_percent": 34, "daylight_through_a_10_nm_film_percent": 22, "width_of_hyperbolic_range_eV": 0.0, "absorption_of_a_small_sphere_in_water_um2_per_um3": {"400 to 700 nm": 14, "700 to 1350 nm": 4.5}, "mean_interband_ε2_from_800_to_2500_nm": 45}, "ground_state": {"method": "r²SCAN", "program": "dft", "energy_above_hull_meV_per_atom": 45, "magnetic_order": "none"}, "notes_on_the_results": {"notes": ["The free electrons' plasma energy is 4.63 eV (4.3 across c and 5.2 along c). The plasmon is given for light polarised along c, where the crystal conducts best. With the transitions between bands, the lowest plasmon lies at 12.12 eV, where that polarisation's ε₁ rises through zero and ε₂, with the free electrons' part, is 1.1.", "For light polarised along c, the ε₂ of the transitions between bands is already over 1 at 0.3 eV, the lowest energy that is looked at, so no onset is given. A clear window, in which it stays under 1 just above the plasmon, is looked for only where the plasmon lies under 5 eV.", "The absorption of a small sphere of it in water has no strong, clear peak between 0.5 and 5 eV, but rises to 100 μm² per μm³ by 5 eV. The sphere's plasmon needs ε₁ near −3.5 and a small ε₂."]}, "run_times": {"this_property": ["r²SCAN single point with independent-particle optics (14 atoms, 250 k-points, 178 bands, k·p interpolation between the k-points): 4.5 min on 4 vCPUs (Intel Xeon)."]}}